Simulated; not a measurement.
{"formula": "CaLaNi4In2", "space_group": "Pmm2", "property": "Bader charges", "method": {"name": "r²SCAN, with Bader's analysis of the density", "program": "our DFT code", "known_error": "In our tests on over 100 crystals, our DFT code's and VASP's mean charges of an element differed by 0.01 e in the median, and by about 0.3 e at most, in perchlorates, where our DFT code's match a calculation with all the electrons."}, "notes": ["Sites are numbered by element in the order of the structure's list, and are given only where an element's atoms differ by 0.05 e or more.", "A Bader charge is not an oxidation state: in a salt it's usually smaller, and in an alloy it also counts how the atoms share the space.", "Our own script averages the atoms' charges, and gives any maximum of the density on a bond between two like atoms of a non-metal or metalloid to those atoms.", "Electrons between the atoms, as in an electride, count as an atom's unless the density has a maximum there."], "structure": {"cell": {"a": 4.065, "b": 5.183, "c": 7.085}, "sites": [["Ca", "1a", 0, 0, 0], ["La", "1b", 0, 0.5, 0.4423], ["Ni", "1a", 0, 0, 0.6144], ["Ni", "1b", 0, 0.5, 0.8141], ["Ni", "2h", 0.5, 0.2453, 0.7151], ["In", "1c", 0.5, 0, 0.374], ["In", "1d", 0.5, 0.5, 0.0461]], "relaxed_in": "r²SCAN", "starting_structure": "a calculated one from the Open Quantum Materials Database"}, "values": {"mean_charges_e": {"Ca": 1.33, "La": 1.29, "Ni": -0.45, "In": -0.4}, "charges_of_unlike_sites_e": {"Ni1": -0.49, "Ni2": -0.5, "Ni3": -0.41}, "mean_basin_volumes_Å3": {"Ca": 13.9, "La": 22.0, "Ni": 14.8, "In": 27.1}}, "ground_state": {"method": "r²SCAN", "program": "our DFT code", "energy_above_hull_meV_per_atom": 33, "magnetic_order": "none"}, "run_times": {"this_property": ["Our DFT code, r²SCAN single point with Bader charges (8 atoms, 560 k-points): 66 s on 4 vCPUs (AMD EPYC)."]}}